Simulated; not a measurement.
{"formula": "Ca2YIrO6", "space_group": "P2_1/c", "property": "orbital make-up of the electronic states", "method": {"name": "r²SCAN, with Löwdin's projections of the states", "program": "our DFT code", "known_error": "In our tests on 61 crystals, our DFT code and VASP agreed within 0.05 eV on a centre and 1 point on a share nine times in ten, but another choice of orbitals often changes a share by 10 to 60% of itself, and typically moves a centre by 0.1 eV, or by 0.3 for an early metal's d and 0.7 for a metal's p."}, "notes": ["Our DFT code projects the states on free atoms' orbitals, made orthogonal by Löwdin's method, and our own script averages over energy, so counts and shares are approximate.", "A shell's centre is the mean energy of the middle 80% of its filled states, over all its element's atoms, and its marks are the means around their 10% and 90% points. Its count includes its share of the bonds, so a formally empty shell has one too.", "What a shell has below the lowest energy that is counted, as in the 2s bands of N, O and F, is left out, so its count can be short.", "Energies are from the Fermi level, and states are counted down to −12 eV. A shell may have gaps between its marks, so its centre is a mean and needn't be a level. Weight in a distant band can pull a mark far out, and the centre too.", "Densities of states are of both spins, and are converged to about 5%, except beside narrow peaks and in dips. Those at the Fermi level are averaged over about 0.1 eV, so beside a steep edge they take in its tail.", "The rest of the states lies in shells that aren't named, such as most elements' outer s, or in no orbital, as between the atoms. Most metals' empty p shells aren't projected on, so their neighbours' counts and shares take in part of that weight.", "The empty d shell of Ca is projected on for the shares, and not for the counts.", "The d shells of Ca and Y are wide enough to take in part of the neighbours' states, so their weight in the filled states and at the Fermi level can be too high.", "These states are calculated without spin–orbit coupling, which would split Ir 5d.", "The remaining notes are on the crystal's structure and ground state.", "Without a U, r²SCAN can turn an insulating oxide or halide with moments into a metal.", "The magnetic orders were compared without spin–orbit coupling, which is strong on Ir, and can change which is lowest.", "r²SCAN can give a metal moments that are too large, or that the real one lacks, and can choose the wrong order."], "caution": "The crystal's structure or ground state is in some doubt; see the notes after the results.", "values": {"filled_shells": {"Y 4d": {"electrons_per_atom": 1.3, "centre_eV": -4.1, "lower_mark_eV": -6.6, "upper_mark_eV": -1.8}, "Ir 5d": {"electrons_per_atom": 6.3, "centre_eV": -4.67, "lower_mark_eV": -6.7, "upper_mark_eV": -0.5}, "O 2p": {"electrons_per_atom": 5.0, "centre_eV": -3.67, "lower_mark_eV": -6.3, "upper_mark_eV": -1.9}}, "states_at_the_fermi_level_per_eV_per_atom": 0.28, "mean_states_per_eV_per_atom_in_ranges_from_the_fermi_level": {"−1.5 to 0 eV": 0.26, "−0.3 to 0 eV": 0.26, "0 to 0.3 eV": 0.41, "0 to 1.5 eV": 0.13}, "shares_at_the_fermi_level_percent": {"Ir 5d": 56, "O 2p": 36, "Y 4d": 3, "Ca 3d": 2, "the rest": 3}, "states_at_the_fermi_level_per_eV_per_atom_of_its_element": {"Ca 3d": 0.032, "Y 4d": 0.084, "Ir 5d": 1.59, "O 2p": 0.17}}, "structure": {"cell": {"a": 5.552, "b": 5.776, "c": 9.64, "beta": 124.23}, "sites": [["Ca", "4e", 0.2688, 0.0582, 0.7504], ["Y", "2a", 0, 0, 0], ["Ir", "2d", 0.5, 0, 0.5], ["O", "4e", 0.1583, 0.0423, 0.2684], ["O", "4e", 0.2686, 0.6869, 0.0542], ["O", "4e", 0.3811, 0.2161, 0.0617]], "relaxed_in": "r²SCAN", "starting_structure": "a calculated one from the Alexandria database"}, "ground_state": {"method": "r²SCAN", "program": "our DFT code", "energy_above_hull_meV_per_atom": 43, "magnetic_order": "ferromagnetic"}, "notes_on_the_results": {"notes": ["Within 1.5 eV of the Fermi level the density of states, per eV and atom and averaged over about 0.1 eV, is highest (0.58) at +0.25 eV. It stays above half of that from +0.08 to +0.42 eV. Within 1.5 eV of the Fermi level it is lowest (0.000) at the upper end of that range.", "The remaining notes are on the crystal's structure and ground state.", "Spin–orbit coupling takes the ground state's density of states at the Fermi level from 0.28 to 0.21 per eV per atom.", "By the formula's charges, its Ir has four 5d electrons, and in an octahedron spin–orbit coupling usually leaves such an ion with no moment (J = 0). So the real crystal may well have no moments on Ir, and no order of them. In our tests K₂OsBr₆ and Ba₂YIrO₆ kept their moments even with the coupling, though both are really non-magnetic (Warzanowski et al., doi:10.1103/PhysRevB.108.125120, 2023; and Hammerath et al., arXiv:1707.06027, 2017)."]}, "run_times": {"this_property": ["Our DFT code, r²SCAN single point with density of states, 2 runs (20 atoms, 210 k-points, 1,296-point k-mesh for the density of states, spin-polarised): 2.7 to 2.8 min each on 16 vCPUs (AMD EPYC).", "Of these, the runs added for the analysis of the shells (methods run: r²SCAN) used 45 vCPU-minutes.", "Of these, the runs added for the analysis of the Fermi level (methods run: r²SCAN) used 43 vCPU-minutes.", "A calculation may also rest on runs that weren't added for it."]}}